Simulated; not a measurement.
{"formula": "CsBiF6", "space_group": "R-3", "property": "band gap under pressure", "method": {"name": "r²SCAN, from cells of slightly less and more volume with the shape and atoms relaxed, at 0 K", "program": "dft", "known_error": "In our tests of r²SCAN on nine mostly stiff crystals without moments, the gap's dE/d ln V was on average 1.0 eV from the measured one and its dE/dP 7 meV per GPa, though a soft crystal's error per GPa can be many times that."}, "notes": ["The slopes leave out spin–orbit coupling, which can change them.", "The remaining notes are on the crystal's structure and ground state.", "The gap of a halide in r²SCAN is typically 25 to 35% too narrow, by our tests."], "caution": "Some of these results are doubtful; see the notes after them.", "values": {"gap_slope_with_pressure_meV_per_GPa": -31.1, "gap_slope_with_log_volume_eV": 0.45, "least_direct_gap_slope_with_log_volume_eV": -0.98, "hydrostatic_bulk_modulus_GPa": 14.4}, "structure": {"cell": {"a": 7.975, "c": 8.173}, "sites": [["Cs", "3a", 0, 0, 0], ["Bi", "3b", 0, 0, 0.5], ["F", "18f", 0.0503, 0.2229, 0.6456]], "relaxed_in": "r²SCAN", "starting_structure": "a measured one from the Crystallography Open Database"}, "ground_state": {"method": "r²SCAN", "program": "dft", "energy_above_hull_meV_per_atom": 0, "band_gap_eV": 3.99, "band_gap_with_spin_orbit_eV": 4.01, "magnetic_order": "none"}, "notes_on_the_results": {"notes": ["With 2% less and more volume (steps of 0.02 in ln V), and the shape and atoms relaxed, the pressure changes by +0.30 and −0.27 GPa, which is a bulk modulus of 14.4 GPa. Each 1% of volume changes a by 0.32% and c by 0.37%.", "The r²SCAN gap changes by −11 meV when squeezed and by +7 meV when stretched, so dE/d ln V is 0.45 eV and dE/dP is −31.1 meV per GPa.", "The least direct gap changes by +20 meV when squeezed and by −19 meV when stretched, so its dE/d ln V is −0.98 eV and its dE/dP is 68.5 meV per GPa.", "A slope of under 1 eV in the volume is within the method's error, so even its sign is unsure."]}, "run_times": {"this_property": ["r²SCAN relaxation in a fixed cell, 5 runs (8 atoms, 275 k-points): from 6 s (1 step) to 10 s (4 steps) on 16 vCPUs (AMD EPYC), summing to 39 s.", "r²SCAN single point with band energies, 3 runs (8 atoms, 81 k-points, bands at 27 k-points): 7 s each on 4 vCPUs (AMD EPYC), summing to 21 s.", "Together these used 12 vCPU-minutes."]}}